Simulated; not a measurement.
{"formula": "Ba2GeS4", "space_group": "P2_1/m", "property": "electric field gradients and quadrupole couplings", "method": {"name": "r²SCAN+rVV10", "program": "dft", "known_error": "In our tests on 74 crystals, 83 quadrupole couplings of various elements lay typically 10% from the measured ones, and within 25% four times in five, though small ones can be far off."}, "notes": ["The gradients are for atoms at rest. Vzz is the tensor's principal value of largest size. A coupling is the size of eQVzz/h, for the isotope's tabulated quadrupole moment Q (Stone, IAEA, INDC(NDS)-0833, 2021). A site's number counts its element's sites in the structure's order.", "The remaining notes are on the crystal's structure and ground state.", "The gap in r²SCAN+rVV10 is typically 20 to 30% too narrow, by our tests."], "structure": {"cell": {"a": 6.7, "b": 6.789, "c": 8.904, "beta": 109.34}, "sites": [["Ba", "2e", 0.208, 0.25, 0.0417], ["Ba", "2e", 0.2944, 0.25, 0.5795], ["Ge", "2e", 0.7954, 0.25, 0.2143], ["S", "2e", 0.5838, 0.25, 0.3594], ["S", "2e", 0.6386, 0.25, 0.951], ["S", "4f", -0.008, 0.0061, 0.7241]], "relaxed_in": "r²SCAN+rVV10", "starting_structure": "a calculated one from the Open Quantum Materials Database"}, "values": {"sites": {"Ba1": {"Vzz_1e21_V_per_m2": -8.79, "asymmetry": 0.11, "isotope": "137Ba", "quadrupole_coupling_size_MHz": 50.2, "highest_NQR_line_MHz": 25.1}, "Ba2": {"Vzz_1e21_V_per_m2": 4.16, "asymmetry": 0.21, "isotope": "137Ba", "quadrupole_coupling_size_MHz": 23.7, "highest_NQR_line_MHz": 12.0}, "Ge": {"Vzz_1e21_V_per_m2": 1.57, "asymmetry": 0.73, "isotope": "73Ge", "quadrupole_coupling_size_MHz": 7.46, "highest_NQR_line_MHz": 1.19}, "S1": {"Vzz_1e21_V_per_m2": 14.1, "asymmetry": 0.25, "Vzz_axis": "towards a neighbouring Ge", "isotope": "33S", "quadrupole_coupling_size_MHz": 23.6, "highest_NQR_line_MHz": 11.9}, "S2": {"Vzz_1e21_V_per_m2": 13.8, "asymmetry": 0.09, "Vzz_axis": "towards a neighbouring Ge", "isotope": "33S", "quadrupole_coupling_size_MHz": 23.2, "highest_NQR_line_MHz": 11.6}, "S3": {"Vzz_1e21_V_per_m2": 13.2, "asymmetry": 0.05, "Vzz_axis": "towards a neighbouring Ge", "isotope": "33S", "quadrupole_coupling_size_MHz": 22.1, "highest_NQR_line_MHz": 11.1}}}, "ground_state": {"method": "r²SCAN+rVV10", "program": "dft", "energy_above_hull_meV_per_atom": 0, "magnetic_order": "none"}, "notes_on_the_results": {"notes": ["By Löwdin's projections, S1's p orbital along the axis of Vzz holds 1.32 electrons, and the two across it 1.70 each on average; S2's p orbital along the axis of Vzz holds 1.33 electrons, and the two across it 1.70 each on average; S3's p orbital along the axis of Vzz holds 1.32 electrons, and the two across it 1.67 each on average. These counts move charge from anions to cations, so they compare only between sites with like neighbours, and to about 0.03 electron. In our tests such counts followed large changes of a gradient, but not always those of about 10%."]}, "run_times": {"this_property": ["r²SCAN+rVV10 single point with electric field gradients (14 atoms, 96 k-points): 11 s on 16 vCPUs (AMD EPYC).", "r²SCAN+rVV10 single point (14 atoms, 96 k-points): 13 s on 16 vCPUs (AMD EPYC).", "Together these used 6.4 vCPU-minutes."]}}